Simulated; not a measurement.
{"formula": "TiTe2", "space_group": "P-3m1", "property": "the paramagnet's gap, local moments and mass enhancement, from its d electrons' repulsion", "method": {"name": "DFT+DMFT, starting from the crystal as relaxed in r²SCAN+rVV10", "program": "w2dynamics 1.1.5; Quantum ESPRESSO 7.5; TRIQS 4.0.2", "settings": {"double_counting": "fixed", "kelvin": 600, "anion_u": true}, "run_in": "r²SCAN+DMFT at 600 K with a fixed double counting", "by_quantity": ["band gap, Sommerfeld coefficient: r²SCAN+DMFT at 600 K with a fixed double counting, paramagnetic"], "in_general": "Dynamical mean-field theory solves open d shells' density–density repulsion by quantum Monte Carlo, without magnetic order, spin–orbit coupling or correlations between atoms. It starts from DFT, with a fixed U lowering anions' p levels. U is from linear response (±0.5 eV), and J 70% of the atom's. Gaps are mostly within 1 eV of measurement (Fe₂O₃'s is nearly doubled), γ within about threefold. Some Mott insulators stay metallic. Its bands are r²SCAN's, or PBEsol's if that loop fails, lets a d count run away or loses a high spin. In our tests its gaps on r²SCAN's and PBEsol's bands differed by up to about 0.8 eV, either way. On r²SCAN's its γ was lower in 9 of 10 metals, typically by 15%, and so further below measurement in 8. On r²SCAN's bands over a third of the high-spin oxides of Mn, Fe and Co didn't settle, and so got no values. On PBEsol's, the fluoride MnF₂'s gap is 2 to 4 eV too narrow. Quantum ESPRESSO gives the bands and U. TRIQS gives the orbitals and lattice sums, and w2dynamics the Monte Carlo, which TRIQS repeats. Our own scripts run the loop, fit the self-energy, and derive gaps, masses and γ.", "caveats": ["Peaks that lie over 1 eV away are rough, and may merge.", "A broad band may give none, though it holds many states. A lasting moment is the square root of the spin's correlation over an imaginary time of ħ/2kT.", "Hund's coupling, the double counting and the use of a U on anions were chosen here to suit measured gaps, masses and heat capacities, perhaps including this crystal's."]}, "notes": ["DFT+DMFT of the paramagnet at 600 K, by w2dynamics and TRIQS on Quantum ESPRESSO's r²SCAN bands without spin (with a GGA's pseudopotentials). The p levels are lowered by a fixed U, from linear response in other compounds: 2 eV on Te. The d shells have U from linear response in PBEsol and J at 70% of the free atom's: 4.2 and 0.57 eV for Ti. The double counting is fixed at the bands' own d counts, which holds the shells near those, in place of the density's feedback."], "structure": {"cell": {"a": 3.78, "c": 6.622}, "sites": [["Ti", "1a", 0, 0, 0], ["Te", "2d", "1/3", "2/3", 0.2565]], "relaxed_in": "r²SCAN+rVV10", "starting_structure": "a measured one from the Crystallography Open Database"}, "values": {"paramagnet's_state_by_DMFT_(insulator_semimetal_bad_metal_damped_metal_or_Fermi_liquid)": "Fermi liquid", "paramagnet's_gap_by_DMFT_in_eV": 0, "magnetic_ions'_share_of_the_states_at_the_poorer_edge_of_the_gap_by_DMFT_taken_as_0_if_there_is_no_gap_or_a_wide_band_sets_it_in_%": 0, "mass_enhancement_by_DMFT": 1.2, "electronic_heat_capacity_coefficient_γ_by_DMFT_per_formula_unit_in_mJ/(mol_K²)": 2.5, "paramagnet's_largest_lasting_local_moment_along_one_axis_by_DMFT_in_μB": 0.1, "largest_instantaneous_local_moment_along_one_axis_by_DMFT_in_μB": 1.47}, "notes_on_the_results": {"notes": ["The paramagnet has no gap. Within a few kT of the Fermi level it has 0.35 states per eV per atom, against 0.37 in the bands. Its quasiparticles are 1.15 times as heavy as band electrons. Without that mass, but shifted by the self-energy and interpolated onto a finer mesh, their bands would have 0.31 states per eV per atom over about 0.1 eV at the Fermi level, or 0.9 per formula unit. With the mass, that gives a γ of 2.5 mJ/(mol K²) per formula unit, or 0.8 per atom, to which phonons would add. Those shifted bands' states are 76% Ti d, and the mass is the mean over them of each orbital's own, which is 1 − Im Σ/ω at the first Matsubara frequency, with 1 for the rest. With neither the mass nor the shift, the same sum gives 1.0 states per eV per formula unit, and a γ of 2.3. The quasiparticles are long-lived, with no lasting moment of over 1.0 μB, so it is a Fermi liquid. Their scattering rate, as a half-width, is under 0.05 kT.", "Ti's d shell holds 2.65 electrons with its share of the bonds (2.69 in the bands), and that number fluctuates by ±0.94. Electrons in each orbital, with its mass enhancement (x lies along a, and z at right angles to a and b): t₂g 0.36 (1.21) × 2; t₂g (dz²) 0.28 (1.19); eg 0.82 (1.15) × 2.", "Ti's moment is 1.47 μB at any instant, as a root mean square along one axis, and 0.11 μB of that lasts rather than being screened. Independent electrons with these occupations would have 1.34 μB at any instant. Its d states peak at about −2.1 and +1.0 eV from the Fermi level. Peaks that lie over 1 eV away are rough, and may merge. A broad band may give none, though it holds many states. A lasting moment is the square root of the spin's correlation over an imaginary time of ħ/2kT. In a Fermi liquid it shrinks on cooling, and under about 0.15 μB it can't be told from zero."]}, "run_times": {"this_calculation": ["Quantum ESPRESSO, DFPT@PBEsol linear-response Hubbard U with its ground state (3 atoms, 1 perturbed atom, coarse k- and q-meshes): 25 s on 16 vCPUs (AMD EPYC)."]}}